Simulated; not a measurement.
{"formula": "Lu2FeC4", "space_group": "Ibam", "property": "Bader charges", "method": {"name": "r²SCAN, with Bader's analysis of the density", "program": "our DFT code", "known_error": "In our tests on over 100 crystals, our DFT code's and VASP's mean charges of an element differed by 0.01 e in the median, and by about 0.3 e at most, in perchlorates, where our DFT code's match a calculation with all the electrons."}, "notes": ["Sites are numbered by element in the order of the structure's list, and are given only where an element's atoms differ by 0.05 e or more.", "A Bader charge is not an oxidation state: in a salt it's usually smaller, and in an alloy it also counts how the atoms share the space.", "Our own script averages the atoms' charges, and gives any maximum of the density on a bond between two like atoms of a non-metal or metalloid to those atoms.", "Electrons between the atoms, as in an electride, count as an atom's unless the density has a maximum there.", "The remaining notes are on the crystal's structure and ground state.", "r²SCAN puts the magnetic metals Cr, Fe and Co too low in energy beside many of their compounds, so one that has been made can seem unstable, most of all where that element is among its competing phases."], "caution": "The crystal's structure or ground state is in some doubt; see the notes after the results.", "values": {"mean_charges_e": {"Lu": 1.88, "Fe": 0.63, "C": -1.1}, "charges_of_unlike_sites_e": {"C1": -1.24, "C2": -0.96}, "mean_basin_volumes_Å3": {"Lu": 12.8, "Fe": 10.9, "C": 11.9}}, "structure": {"cell": {"a": 7.402, "b": 9.265, "c": 4.906}, "sites": [["Lu", "8j", 0.1532, 0.3549, 0], ["Fe", "4a", 0, 0, 0.25], ["C", "8j", 0.1587, 0.6305, 0], ["C", "8j", 0.168, 0.078, 0]], "relaxed_in": "r²SCAN", "starting_structure": "a calculated one from the Materials Project"}, "ground_state": {"method": "r²SCAN", "program": "our DFT code", "energy_above_hull_meV_per_atom": 5, "magnetic_order": "antiferromagnetic"}, "notes_on_the_results": {"notes": ["The remaining notes are on the crystal's structure and ground state.", "DFT often gives a metal weak moments that the real one lacks, so this one's may not be real."]}, "run_times": {"this_property": ["Our DFT code, r²SCAN single point with Bader charges (28 atoms, 300 k-points, spin-polarised): 2.1 min on 16 vCPUs (AMD EPYC)."]}}